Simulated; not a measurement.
{"material": "amorphous SiO₂/largely crystalline HfO₂ with an oxide layer of In", "family": "dipole layers between amorphous silica and largely crystalline hafnia", "design": {"dopant": "In", "codopant": null, "share": 50}, "added_cations_1e14_per_cm2": {"In": 7.26}, "method": "Learned potentials made this structure. NEP89 quenched the two films, and PET-MAD relaxed them, and then, with every mass set to 25 u, melted the middle of the stack at 5000 K, held it at 3200 K for 4.5 ps, cooled it to 1400 K in 9 ps and then to 100 K, and relaxed it. r²SCAN at 500 eV (PAW, Γ point, dipole correction) then relaxed it for up to 12 steps, towards 0.12 eV/Å. Atoms tagged 0 stayed where the potentials put them, and those tagged 2 moved as one body. The undoped stacks' and crystalline oxides' values were calculated beforehand in the DFT code, with the same PAW files. A threshold shift is the vacuum step of a blank, which is the same stack with a layer of HfO₂, less this stack's.", "check_against_measurements": "This method missed its check: for six elements, differences between mean shifts were 0.32 V off, where 0.25 was allowed and predicting no change gives 0.44. That supports a large change's direction, and not its size. The other quantities are unchecked. No measured shift was compared for In.", "limits": "There is no silicon channel, gate metal or fixed charge, and the layer was put at the interface by hand. The potentials have no explicit long-range electrostatics. PET-MAD's energies favour large dipoles more than r²SCAN's do, so it probably exaggerates differences between layers. The slab's free faces can set its gap. The melt's height is fixed by an assumed volume for each oxide, which the added thickness mostly repeats.", "note": "This is one small glass. Its step scatters from glass to glass by 0.6 to 1.2 V, depending on the layer, so only the mean of many is a prediction. A state's shares are as the DFT code divides it among the atoms, and another division would give other shares.", "zero_of_the_shifts": "The blank only adds HfO₂ to HfO₂, which should shift nothing, yet its vacuum step lies 0.26 ± 0.05 V from that of the stack with no layer, for an unknown cause. So the zero of these shifts is unsure by about that much, and those from the blank were mostly more negative than the measured ones. This layer's mean shift is negative from the blank and positive from the stack with no layer, so the calculation doesn't show which way it moves a threshold.", "threshold_shift_of_all_cells_V": {"mean": -0.026, "standard_error": 0.066, "cells": 124, "mean_from_the_stack_with_no_layer": 0.25}, "r2SCAN": {"vacuum_step_hafnia_less_silica_eV": -1.481, "slab_gap_eV": 2.738, "highest_filled_state_shares": {"O": 0.95, "Si": 0.0, "Hf": 0.05, "In": 0.0}, "lowest_empty_state_shares": {"O": 0.54, "Si": 0.02, "Hf": 0.05, "In": 0.39}, "threshold_shift_V": -0.376, "largest_force_left_eV_per_angstrom": 0.099, "dopants": {"In": {"effective_coordination_number": 4.23, "oxygen_bond_angstrom": 2.088, "share_of_its_oxygens_on_Si": 0.42, "share_of_its_oxygens_on_Hf": 0.65}}, "Si_O_Si_bridges": 42, "oxygens_on_one_Si": 12, "O_O_bonds": 0}, "structure_from_the_learned_potentials": {"cell_angstrom": [10.5, 10.5, 29.0], "elements": "O O Si O Si O O O O O Si Si O O O O O O O Si O O Si O O O O O Si O O O O Si O Si O Si O O Si O O O Si O O O Si O Si Si Si Si Si O O O O O O O O O Si Si Si Si O Si O Si Hf O O O Hf Hf O O O O O O Hf Hf O O O O O O O O O O O O O O O Hf Hf O O Hf Hf O O Hf Hf O O O Hf O O Hf Hf Hf O Hf O O O O O Hf O O Hf Hf O Hf O O O O Hf Hf O O Hf Hf O In In O O O In O O In In O O In O O O In O In", "tags": "00010011011110000011101100110101000001010110010010111111110011111000000011221221212122212111122122222211211112222122112211212112221121111212111211111111111111111111", "positions_angstrom": [[3.497, 2.172, 6.207], [4.709, 10.22, 8.534], [0.591, 2.062, 8.569], [7.556, 2.67, 9.269], [2.102, 1.363, 6.217], [1.678, 7.81, 5.109], [0.881, 1.854, 10.131], [3.872, 4.681, 12.416], [9.574, 1.588, 8.225], [8.561, 0.565, 10.504], [6.893, 4.064, 9.69], [9.301, 5.082, 11.29], [5.538, 3.937, 10.58], [1.025, 2.388, 5.552], [9.637, 4.157, 6.3], [4.038, 8.484, 5.761], [7.383, 0.137, 8.176], [5.687, 0.768, 6.367], [4.775, 6.655, 10.778], [4.416, 5.03, 10.939], [10.131, 6.05, 10.314], [10.448, 8.305, 8.842], [4.74, 1.009, 9.566], [7.797, 4.993, 10.687], [1.365, 6.654, 7.49], [8.922, 6.267, 7.92], [8.265, 7.832, 10.168], [2.347, 7.719, 9.753], [2.509, 8.99, 5.867], [9.808, 8.787, 12.144], [2.26, 10.498, 5.342], [3.554, 1.106, 10.648], [4.19, 7.248, 8.138], [8.236, 1.189, 9.044], [9.948, 6.637, 5.574], [6.011, 10.142, 7.508], [7.526, 5.428, 5.88], [3.649, 6.771, 9.564], [5.747, 3.474, 6.282], [2.213, 10.317, 12.556], [4.978, 2.168, 6.821], [9.656, 5.024, 12.914], [9.575, 3.433, 11.147], [4.911, 2.234, 8.464], [9.001, 5.64, 6.429], [7.198, 9.414, 12.023], [5.216, 6.1, 6.242], [1.629, 1.094, 7.766], [0.433, 2.562, 11.481], [0.963, 3.523, 7.929], [6.582, 1.48, 17.367], [9.397, 7.118, 9.255], [3.5, 0.694, 12.268], [2.81, 3.599, 12.972], [8.356, 8.227, 11.785], [3.293, 5.16, 9.729], [7.918, 6.972, 12.669], [2.206, 4.154, 14.386], [6.573, 4.87, 8.335], [2.074, 9.091, 7.42], [7.479, 1.439, 12.746], [6.076, 0.881, 10.465], [10.38, 1.7, 12.715], [1.573, 3.607, 11.929], [7.242, 0.467, 11.492], [6.244, 4.941, 6.728], [4.938, 7.596, 6.77], [1.471, 7.997, 8.415], [6.199, 8.6, 7.042], [1.042, 6.544, 5.891], [1.518, 5.007, 5.607], [0.704, 3.779, 6.326], [9.598, 9.244, 19.603], [4.507, 10.359, 20.225], [6.316, 6.517, 22.076], [9.816, 3.994, 21.886], [6.244, 3.848, 19.78], [8.066, 5.401, 22.368], [8.062, 9.28, 23.822], [6.39, 5.368, 18.496], [6.316, 3.992, 21.884], [8.109, 4.623, 20.288], [2.815, 6.516, 22.077], [9.726, 5.753, 18.455], [4.565, 5.402, 22.368], [1.064, 0.154, 22.354], [8.069, 6.842, 23.888], [10.011, 2.978, 18.098], [9.815, 1.273, 22.068], [9.091, 8.377, 17.501], [4.573, 7.916, 19.927], [7.141, 2.725, 18.316], [1.016, 10.497, 20.188], [4.563, 9.281, 23.826], [4.566, 6.841, 23.891], [1.097, 5.305, 20.194], [6.313, 9.244, 21.872], [4.564, 4.028, 23.837], [9.816, 6.519, 22.066], [4.563, 1.586, 23.882], [9.816, 9.247, 21.87], [6.316, 7.991, 23.458], [4.603, 6.385, 18.623], [8.01, 10.383, 20.265], [2.815, 9.242, 21.872], [7.907, 6.798, 17.967], [9.972, 4.13, 19.748], [2.526, 10.484, 18.142], [9.864, 0.186, 18.14], [1.064, 5.402, 22.367], [9.816, 7.989, 23.453], [1.066, 4.028, 23.839], [1.065, 1.585, 23.884], [4.233, 9.708, 15.488], [2.815, 7.99, 23.459], [2.814, 1.268, 22.066], [7.528, 9.31, 15.124], [0.954, 1.318, 18.489], [9.815, 2.735, 23.466], [6.315, 2.734, 23.464], [5.269, 2.02, 16.604], [8.555, 3.01, 13.289], [8.064, 4.027, 23.84], [7.925, 7.881, 19.717], [2.814, 3.992, 21.883], [1.178, 5.737, 16.366], [2.954, 7.666, 17.986], [4.564, 0.152, 22.352], [1.06, 6.84, 23.888], [6.315, 1.269, 22.07], [8.878, 10.044, 16.28], [2.967, 3.664, 19.891], [8.065, 1.585, 23.886], [2.843, 9.171, 19.674], [1.197, 2.695, 19.928], [4.561, 5.138, 20.286], [0.876, 8.059, 19.466], [1.064, 9.28, 23.824], [1.198, 6.429, 18.372], [8.065, 0.155, 22.353], [2.821, 5.044, 18.418], [10.412, 10.235, 15.162], [6.237, 9.289, 19.683], [2.815, 2.734, 23.462], [9.616, 3.281, 14.994], [7.045, 6.089, 14.32], [4.427, 7.796, 16.124], [7.879, 1.43, 16.331], [6.395, 0.042, 18.065], [4.885, 0.021, 12.661], [8.512, 3.524, 16.743], [3.407, 2.123, 13.134], [7.104, 4.122, 13.801], [2.928, 4.32, 16.375], [5.878, 9.414, 13.975], [4.583, 2.675, 19.554], [4.408, 5.754, 16.521], [0.241, 4.998, 14.723], [5.466, 7.389, 14.368], [2.319, 2.414, 17.101], [8.132, 5.598, 16.169], [3.662, 0.803, 16.629], [6.005, 7.784, 17.753], [0.318, 10.171, 13.185]]}, "structure_after_r2SCAN": {"cell_angstrom": [10.5, 10.5, 29.0], "elements": "O O Si O Si O O O O O Si Si O O O O O O O Si O O Si O O O O O Si O O O O Si O Si O Si O O Si O O O Si O O O Si O Si Si Si Si Si O O O O O O O O O Si Si Si Si O Si O Si Hf O O O Hf Hf O O O O O O Hf Hf O O O O O O O O O O O O O O O Hf Hf O O Hf Hf O O Hf Hf O O O Hf O O Hf Hf Hf O Hf O O O O O Hf O O Hf Hf O Hf O O O O Hf Hf O O Hf Hf O In In O O O In O O In In O O In O O O In O In", "tags": "00010011011110000011101100110101000001010110010010111111110011111000000011221221212122212111122122222211211112222122112211212112221121111212111211111111111111111111", "positions_angstrom": [[3.497, 2.172, 6.207], [4.709, 10.22, 8.534], [0.591, 2.062, 8.569], [7.54, 2.658, 9.263], [2.102, 1.363, 6.217], [1.678, 7.81, 5.109], [0.862, 1.815, 10.125], [3.815, 4.637, 12.382], [9.574, 1.588, 8.225], [8.534, 0.55, 10.503], [6.854, 4.042, 9.677], [9.249, 5.065, 11.248], [5.501, 3.905, 10.565], [1.025, 2.388, 5.552], [9.637, 4.157, 6.3], [4.038, 8.484, 5.761], [7.383, 0.137, 8.176], [5.687, 0.768, 6.367], [4.746, 6.621, 10.778], [4.376, 4.999, 10.914], [10.092, 6.054, 10.307], [10.448, 8.305, 8.842], [4.721, 1.01, 9.555], [7.746, 4.975, 10.668], [1.365, 6.654, 7.49], [8.922, 6.267, 7.92], [8.218, 7.834, 10.104], [2.342, 7.704, 9.752], [2.509, 8.99, 5.867], [9.714, 8.762, 12.119], [2.26, 10.498, 5.342], [3.516, 1.106, 10.612], [4.19, 7.248, 8.138], [8.236, 1.189, 9.044], [9.948, 6.637, 5.574], [6.011, 10.142, 7.508], [7.526, 5.428, 5.88], [3.639, 6.754, 9.552], [5.747, 3.474, 6.282], [2.178, 10.232, 12.474], [4.978, 2.168, 6.821], [9.578, 5.004, 12.858], [9.521, 3.414, 11.082], [4.911, 2.234, 8.464], [9.001, 5.64, 6.429], [7.095, 9.362, 11.942], [5.216, 6.1, 6.242], [1.629, 1.094, 7.766], [0.387, 2.575, 11.434], [0.963, 3.523, 7.929], [6.446, 1.353, 17.182], [9.386, 7.126, 9.238], [3.426, 0.683, 12.224], [2.69, 3.603, 12.903], [8.273, 8.197, 11.725], [3.275, 5.142, 9.688], [7.841, 6.922, 12.575], [2.041, 4.154, 14.291], [6.573, 4.87, 8.335], [2.074, 9.091, 7.42], [7.47, 1.337, 12.76], [6.047, 0.897, 10.467], [10.377, 1.717, 12.686], [1.498, 3.671, 11.815], [7.201, 0.425, 11.471], [6.244, 4.941, 6.728], [4.938, 7.596, 6.77], [1.471, 7.997, 8.415], [6.199, 8.6, 7.042], [1.042, 6.544, 5.891], [1.518, 5.007, 5.607], [0.704, 3.779, 6.326], [9.435, 9.122, 19.458], [4.345, 10.232, 20.06], [6.146, 6.366, 21.923], [9.646, 3.843, 21.733], [6.077, 3.726, 19.623], [7.896, 5.25, 22.215], [7.892, 9.13, 23.669], [6.239, 5.254, 18.345], [6.146, 3.841, 21.731], [7.936, 4.476, 20.134], [2.646, 6.365, 21.925], [9.55, 5.623, 18.329], [4.395, 5.251, 22.215], [0.894, 0.003, 22.201], [7.899, 6.691, 23.735], [9.845, 2.848, 17.964], [9.645, 1.122, 21.915], [8.985, 8.244, 17.355], [4.416, 7.785, 19.794], [6.966, 2.61, 18.141], [0.856, 10.378, 20.033], [4.393, 9.13, 23.673], [4.396, 6.69, 23.738], [0.935, 5.165, 20.047], [6.143, 9.094, 21.72], [4.394, 3.877, 23.684], [9.646, 6.368, 21.913], [4.393, 1.435, 23.73], [9.646, 9.097, 21.718], [6.146, 7.84, 23.306], [4.452, 6.271, 18.486], [7.84, 10.254, 20.11], [2.646, 9.091, 21.719], [7.753, 6.696, 17.807], [9.802, 4.0, 19.605], [2.359, 10.374, 17.988], [9.701, 0.066, 18.005], [0.894, 5.251, 22.214], [9.646, 7.838, 23.3], [0.896, 3.877, 23.686], [0.895, 1.434, 23.732], [4.104, 9.617, 15.388], [2.646, 7.84, 23.306], [2.645, 1.118, 21.914], [7.438, 9.157, 14.998], [0.786, 1.207, 18.353], [9.646, 2.584, 23.313], [6.145, 2.583, 23.311], [5.164, 1.89, 16.366], [8.484, 2.968, 13.21], [7.894, 3.876, 23.688], [7.77, 7.761, 19.557], [2.644, 3.841, 21.73], [1.032, 5.714, 16.268], [2.789, 7.573, 17.867], [4.394, 0.002, 22.199], [0.891, 6.69, 23.735], [6.145, 1.118, 21.917], [8.785, 9.92, 16.144], [2.796, 3.539, 19.733], [7.895, 1.435, 23.734], [2.679, 9.057, 19.519], [1.035, 2.568, 19.793], [4.401, 5.0, 20.13], [0.708, 7.945, 19.361], [0.894, 9.129, 23.672], [1.019, 6.33, 18.262], [7.895, 0.004, 22.2], [2.658, 4.951, 18.282], [10.341, 10.129, 15.057], [6.074, 9.164, 19.523], [2.645, 2.584, 23.309], [9.507, 3.222, 14.924], [6.917, 6.038, 14.184], [4.237, 7.687, 15.977], [7.771, 1.295, 16.186], [6.226, -0.066, 17.903], [4.833, 0.085, 12.661], [8.348, 3.426, 16.628], [3.217, 2.101, 13.076], [7.013, 4.064, 13.688], [2.76, 4.237, 16.26], [5.76, 9.344, 13.902], [4.41, 2.561, 19.36], [4.252, 5.663, 16.39], [0.056, 5.004, 14.672], [5.319, 7.314, 14.229], [2.188, 2.332, 17.012], [8.013, 5.524, 16.019], [3.53, 0.723, 16.526], [5.847, 7.681, 17.614], [0.272, 10.166, 13.076]]}, "run_times": ["melt and quench of 2 cells with the learned potential PET-MAD, 64 runs (164 atoms): 2,241 to 4,167 s each on 4 vCPUs (AMD EPYC, Intel Xeon).", "r²SCAN relaxation, 127 runs (164 atoms): 98 to 1,196 s each on 16 vCPUs (AMD EPYC, Intel Xeon).", "HSE06 single point, 4 runs (164 atoms): 420 to 508 s each on 16 vCPUs (AMD EPYC)."]}